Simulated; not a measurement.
{"series": "In on C's site in different crystals", "what_changes": "the host, in order of its band gap", "about": "These values are gathered from the members' own records, and the series may have further members that aren't given here. A pair of members is compared in the methods that have both. The methods disagree on it if two put it in opposite orders, each by more than any stated margin, and it's otherwise too close to tell if one is within that margin. Signs are counted likewise. A percentage is null where the mean size is within the margin. Agreement between methods doesn't show that they're right.", "quantities": [{"quantity": "the donor level, at which it stops being positive, in eV below the conduction-band bottom", "methods_and_checks": ["Each member is one guest atom in a supercell at one k-point, corrected for the cell's size, and usually by a larger cell in r²SCAN, which in narrow gaps has four. With VASP its structures were searched for in PBEsol and relaxed in r²SCAN, with rVV10 where that is named. The hybrids HSE06 and DD-RSH-CAM, in our DFT code, start mainly from those and from each other's, and r²SCAN's levels are set against HSE06's band edges, so the three aren't independent. Spin–orbit coupling is left out. Where an element has several sites, members may be on different ones. A value that isn't settled is left out, and the members' own records have further doubts. On 104 measured levels r²SCAN was 14% of the gap off on average, which passed our mark. It missed on 3d metals on a site and in Ge. On 105 measured levels HSE06 was 13% of the gap off on average, which passed our mark. It missed on 3d metals on a site, on interstitials and in Ge. On 98 measured levels DD-RSH-CAM was 16% of the gap off on average, which passed our mark. It missed on 3d metals on a site, on interstitials, in Ge, on single acceptors, on interstitial hydrogen and on 3d metals. The tests of the method as it's run here weren't blind: the calculation, and our rules for which values count, were refined after results on those cases had been seen, though nothing was fitted to them. In earlier blind tests against measurement, all three passed our mark on hydrogen and missed it on single donors, and r²SCAN passed it on 3d metals and missed it on single acceptors. A level in the gap is never negative, so the tally of signs says nothing here."], "members": [{"member": "SiC (F-43m)", "r²SCAN": 0.48, "HSE06": 0.64, "DD-RSH-CAM": 0.68}, {"member": "SiC (P6_3mc)", "r²SCAN": 1.36, "HSE06": 1.51, "DD-RSH-CAM": 1.54}, {"member": "C (Fd-3m)", "r²SCAN": 4.33, "HSE06": 4.57, "DD-RSH-CAM": 4.62}, {"member": "Si2CN4 (Aea2)", "note": "It isn't settled in r²SCAN.", "HSE06": 4.23, "DD-RSH-CAM": 5.1}], "agreement": {"margin": 0.05, "all methods": {"on_each_member's_sign": {"agree": 4, "disagree": 0}, "on_each_pair's_order": {"agree": 5, "disagree": 1}}, "DD-RSH-CAM against HSE06": {"on_each_member's_sign": {"agree": 4, "disagree": 0}, "on_each_pair's_order": {"agree": 5, "disagree": 1}, "mean_difference": 0.247, "mean_absolute_difference_as_percent_of_the_mean_size": 9.0, "mean_absolute_difference_in_changes_between_members_as_percent_of_their_mean_size": 17.4}, "r²SCAN against HSE06": {"on_each_member's_sign": {"agree": 3, "disagree": 0}, "on_each_pair's_order": {"agree": 3, "disagree": 0}, "mean_difference": -0.183, "mean_absolute_difference_as_percent_of_the_mean_size": 8.2, "mean_absolute_difference_in_changes_between_members_as_percent_of_their_mean_size": 2.3}}}, {"quantity": "the acceptor level, at which it turns negative, in eV above the valence-band top", "methods_and_checks": ["Each member is one guest atom in a supercell at one k-point, corrected for the cell's size, and usually by a larger cell in r²SCAN, which in narrow gaps has four. With VASP its structures were searched for in PBEsol and relaxed in r²SCAN, with rVV10 where that is named. The hybrids HSE06 and DD-RSH-CAM, in our DFT code, start mainly from those and from each other's, and r²SCAN's levels are set against HSE06's band edges, so the three aren't independent. Spin–orbit coupling is left out. Where an element has several sites, members may be on different ones. A value that isn't settled is left out, and the members' own records have further doubts. On 104 measured levels r²SCAN was 14% of the gap off on average, which passed our mark. It missed on 3d metals on a site and in Ge. On 105 measured levels HSE06 was 13% of the gap off on average, which passed our mark. It missed on 3d metals on a site, on interstitials and in Ge. On 98 measured levels DD-RSH-CAM was 16% of the gap off on average, which passed our mark. It missed on 3d metals on a site, on interstitials, in Ge, on single acceptors, on interstitial hydrogen and on 3d metals. The tests of the method as it's run here weren't blind: the calculation, and our rules for which values count, were refined after results on those cases had been seen, though nothing was fitted to them. In earlier blind tests against measurement, all three passed our mark on hydrogen and missed it on single donors, and r²SCAN passed it on 3d metals and missed it on single acceptors. A level in the gap is never negative, so the tally of signs says nothing here."], "members": [{"member": "SiC (F-43m)", "r²SCAN": 2.19, "HSE06": 2.02, "DD-RSH-CAM": 2.19}, {"member": "SiC (P6_3mc)", "r²SCAN": 2.22, "HSE06": 2.05, "DD-RSH-CAM": 2.22}, {"member": "C (Fd-3m)", "r²SCAN": 1.84, "HSE06": 1.58, "DD-RSH-CAM": 1.79}, {"member": "Si2CN4 (Aea2)", "note": "It rests on a trapped carrier's orbital in r²SCAN.", "r²SCAN": 1.95, "HSE06": 1.61, "DD-RSH-CAM": 2.74}], "agreement": {"margin": 0.05, "all methods": {"on_each_member's_sign": {"agree": 4, "disagree": 0}, "on_each_pair's_order": {"agree": 2, "disagree": 2, "too_close_to_tell": 2}}, "HSE06 against r²SCAN": {"on_each_member's_sign": {"agree": 4, "disagree": 0}, "on_each_pair's_order": {"agree": 4, "disagree": 0, "too_close_to_tell": 2}, "mean_difference": -0.235, "mean_absolute_difference_as_percent_of_the_mean_size": 11.5, "mean_absolute_difference_in_changes_between_members_as_percent_of_their_mean_size": 43.5}, "DD-RSH-CAM against r²SCAN": {"on_each_member's_sign": {"agree": 4, "disagree": 0}, "on_each_pair's_order": {"agree": 3, "disagree": 2, "too_close_to_tell": 1}, "mean_difference": 0.185, "mean_absolute_difference_as_percent_of_the_mean_size": 10.2, "mean_absolute_difference_in_changes_between_members_as_percent_of_their_mean_size": 182.6}}}, {"quantity": "formation energy from the elements at 0 K, with the Fermi level in mid-gap, in eV", "methods_and_checks": ["The guest comes from its element at 0 K, and any atom that it replaces returns to its own, so no compound limits their chemical potentials. The Fermi level is in the middle of HSE06's gap, and each method has its own lowest charge there. The elements have r²SCAN's structures and magnetic orders in each method, but for weak moments and moves worth under 0.05 eV, and any change that r²SCAN found in a larger supercell is added in each. Unless it's noted otherwise, the r²SCAN and rev-vdW-DF2 values are VASP's, shifted by our DFT code's difference from it on single points in r²SCAN. The HSE06 value comes from the same code and supercells as its levels, with no dispersion forces. The rev-vdW-DF2 value comes from single points in VASP on r²SCAN's structures and spins, at each charge within 0.5 eV of the lowest in r²SCAN. HSE06's and rev-vdW-DF2's formation energies haven't been checked against measurements."], "members": [{"member": "SiC (F-43m)", "r²SCAN": 8.99, "HSE06": 9.24, "rev-vdW-DF2": 8.94}, {"member": "SiC (P6_3mc)", "r²SCAN": 9.69, "HSE06": 9.79, "rev-vdW-DF2": 9.49}, {"member": "C (Fd-3m)", "r²SCAN": 14.43, "HSE06": 14.27, "rev-vdW-DF2": 14.16}, {"member": "Si2CN4 (Aea2)", "r²SCAN": 3.95, "HSE06": 4.19, "rev-vdW-DF2": 3.65}], "agreement": {"margin": 0.1, "all methods": {"on_each_member's_sign": {"agree": 4, "disagree": 0}, "on_each_pair's_order": {"agree": 6, "disagree": 0}}, "HSE06 against r²SCAN": {"on_each_member's_sign": {"agree": 4, "disagree": 0}, "on_each_pair's_order": {"agree": 6, "disagree": 0}, "mean_difference": 0.107, "mean_absolute_difference_as_percent_of_the_mean_size": 2.0, "mean_absolute_difference_in_changes_between_members_as_percent_of_their_mean_size": 4.3}, "rev-vdW-DF2 against r²SCAN": {"on_each_member's_sign": {"agree": 4, "disagree": 0}, "on_each_pair's_order": {"agree": 6, "disagree": 0}, "mean_difference": -0.205, "mean_absolute_difference_as_percent_of_the_mean_size": 2.2, "mean_absolute_difference_in_changes_between_members_as_percent_of_their_mean_size": 2.6}}}]}